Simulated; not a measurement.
{"formula": "RbBi3S5", "space_group": "Pnma", "property": "effective masses", "method": {"name": "r²SCAN+rVV10 without spin–orbit coupling or phonons, as the bare bands' conductivity masses, averaged over each edge's carriers at 300 K", "program": "The DFT code and BoltzTraP2 26.3.1", "known_error": "Our tests don't cover masses that fail their checks, or that are from a gap under 0.1 eV."}, "notes": ["The remaining notes are on the crystal's structure and ground state.", "Without spin–orbit coupling, the gap in r²SCAN+rVV10 of a compound of Pb, Bi or Po can be far wider than the real one, as it is in PbTe and Bi₂Te₃.", "With spin–orbit coupling a gap in r²SCAN+rVV10 is usually too narrow, so it needn't be nearer the real one than the gap without."], "caution": "Some of these results are doubtful; see the notes after them.", "structure": {"cell": {"a": 11.758, "b": 4.063, "c": 21.107}, "sites": [["Rb", "4c", 0.0036, 0.25, 0.1083], ["Bi", "4c", 0.1317, 0.25, 0.6434], ["Bi", "4c", 0.1492, 0.25, 0.307], ["Bi", "4c", 0.324, 0.25, 0.9739], ["S", "4c", 0.0148, 0.25, 0.4191], ["S", "4c", 0.2151, 0.25, 0.8663], ["S", "4c", 0.2418, 0.25, 0.1875], ["S", "4c", 0.2996, 0.25, 0.5257], ["S", "4c", 0.4902, 0.25, 0.759]], "relaxed_in": "r²SCAN+rVV10", "starting_structure": "a calculated one from the Materials Cloud three-dimensional crystals database, as copied in the data set Massive Atomic Diversity"}, "values": {"electron_mass_mₑ": null, "hole_mass_mₑ": null}, "ground_state": {"method": "r²SCAN+rVV10", "program": "dft", "energy_above_hull_meV_per_atom": 0, "magnetic_order": "none"}, "notes_on_the_results": {"notes": ["Carrier masses, by BoltzTraP2 on the DFT code's bands in r²SCAN+rVV10 without spin–orbit coupling, whose gap is 1.70 eV. They are averaged over the carriers in all of a band edge's valleys at 300 K, with one relaxation time. Below, k is in the reciprocal axes of the conventional cell. The figures in these notes are only a guide, and aren't given as values.", "Electrons, whose edge lies at Γ: 0.19 mₑ along b, 1.53 along c and 3.40 along a, with a harmonic mean of 0.47. Their density-of-states mass, with all bands and valleys, is 1.22 mₑ. At the edge's own wavevector, the next band lies 0.10 eV higher. Among the states within 0.1 eV of the edge, that vertical distance falls to zero.", "Holes, whose edge lies at a point near k = (0, 0.32, 0): 1.57 mₑ along c, 2.10 along a and 2.72 along b, with a harmonic mean of 2.03. Their band comes within 0.02 eV of that edge at Γ, where the gap counts as direct. Their density-of-states mass, with all bands and valleys, is 3.71 mₑ. At the edge's own wavevector, the next band lies 0.08 eV lower. Among the states within 0.1 eV of the edge, that vertical distance falls to zero.", "The interpolation failed our checks on a uniform k-mesh of 60 points, so these masses are from one of 420, with any finer points near the band edges.", "These masses aren't settled, since they fail our usual checks: an interpolated band edge lies 18 meV from the calculated one.", "The remaining notes are on the crystal's structure and ground state.", "The ground state's band edges weren't searched for again with spin–orbit coupling, so its gap with that may be too wide."]}, "run_times": {"this_property": ["r²SCAN+rVV10 single point with band energies, 29 runs (36 atoms, 10 k-points): from 8 s (bands at 2 k-points) to 4.1 min (bands at 320 k-points) on 16 vCPUs (AMD EPYC), summing to 59 min.", "BoltzTraP2, band interpolation and Boltzmann transport (36 atoms, 13 bands, 597 irreducible k-points): 12 s on 4 vCPUs (AMD EPYC).", "BoltzTraP2, band interpolation and Boltzmann transport, 2 runs (36 atoms, 13 bands): 62 s (1,781 irreducible k-points) and 3.5 min (4,753 irreducible k-points) on 32 vCPUs.", "Together these used 18 vCPU-hours."]}}